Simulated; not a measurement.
{"formula": "Ag2ZnSiTe4", "space_group": "I-42m", "property": "lattice thermal conductivity", "of": {"temperature_K": 600}, "method": {"name": "the phonons' Boltzmann equation with three-phonon, four-phonon and isotope scattering, and wave-like tunnelling between branches, on forces from r²SCAN+rVV10", "program": "The DFT code, phono3py 4.13 and FourPhonon 1.3, with our own scripts for the force constants", "known_error": "In our tests near 300 K, some in PBEsol, crystals that were too anharmonic for this method or had imaginary modes came out at 0.3 to 4 times the measured value."}, "notes": ["The crystal is taken as perfectly ordered, and any mixing of its elements on one kind of site, as in a solid solution, would usually lower the conductivity, and greatly if their masses differ widely.", "Wavevectors q are in the reciprocal axes of the conventional cell.", "The values leave out spin–orbit coupling.", "The remaining notes are on the crystal's structure and ground state.", "The ground state's two gaps alone don't show whether spin–orbit coupling has inverted the bands.", "r²SCAN+rVV10 puts Cu's and Ag's filled d levels too high, so such a compound's gap is typically 0.6 to 1.1 eV too narrow, and can close.", "With spin–orbit coupling a gap in r²SCAN+rVV10 is usually too narrow, unless the bands are inverted, so it needn't be nearer the real one than the gap without."], "caution": "Some of these results are doubtful; see the notes after them.", "values": {"conductivity_W_per_m_K": null}, "structure": {"cell": {"a": 6.047, "c": 12.875}, "sites": [["Ag", "4d", 0, 0.5, 0.25], ["Zn", "2a", 0, 0, 0], ["Si", "2b", 0, 0, 0.5], ["Te", "8i", 0.2402, 0.2402, 0.3837]], "relaxed_in": "r²SCAN+rVV10", "starting_structure": "a guess, made by putting other elements into a structure that a learned potential had relaxed, and scaling its cell"}, "ground_state": {"method": "r²SCAN+rVV10", "program": "dft", "energy_above_hull_meV_per_atom": 34, "magnetic_order": "none"}, "notes_on_the_results": {"notes": ["The conductivity isn't settled, since in displacements as large as thermal motion's at 600 K the cubic forces are 31.8% of the harmonic ones, and we trust force constants of the lattice at rest only up to 30%. The fitted force constants give no imaginary phonon.", "Its phonons' widths are on average 9.8% of their frequencies, where we trust this perturbation theory only up to 8%. Without four-phonon scattering, whose calculated rates are unsure once they are so high, the mean width would be 6.4%. The solution itself came to 0.60 W/(m K), as a mean over directions. That and the figures below may be far off, and count as no values. In our tests, crystals that were too anharmonic mostly came out at 0.4 to 0.9 times their measured conductivities, but CuI at 4 times. The force constants were fitted to the forces in 140 randomly displaced supercells, with Born charges found by perturbation theory with r²SCAN.", "By direction, the solution came to 0.67 W/(m K) in the plane of a and b, and 0.47 along c.", "The heat capacity is 1.39 MJ/(m³ K). In displacements as large as classical thermal motion's, the cubic forces are 32% of the harmonic ones. The strongest bonds set that figure, which says little of a loosely held atom. Over all the modes, most of which carry little heat, the phonons' widths are on average 9.8% of their frequencies, and would be 6.4% without four-phonon scattering. Four-phonon collisions make 35% of the scattering of those that carry the heat.", "Half of the heat is carried by phonons below 30 cm⁻¹, and nine tenths below 85, in a spectrum that reaches 354 and whose widest gap runs from 175 to 321. Half is carried by free paths of over 4.9 nm, in modes that hold 1.4% of the heat capacity. Half is carried by phonons that are faster than 1.6 km/s, and half by those that live longer than 3.8 ps. These medians follow whichever modes still carry the heat, so more scattering can raise them.", "By frequency, in steps of 20 cm⁻¹ from zero, the shares of the heat are 36, 25, 14, 11, 7 and 2%, with 4% above 120. By branch, counted from the lowest at each wavevector, the first 6 carry 18, 22, 19, 3, 4 and 4%, and the other 18 together 30%.", "These are the 8 modes with the largest shares of the heat on this mesh of 1,210 wavevectors, each with its number of equivalent wavevectors, its frequency, speed and lifetime, and their joint share: branch 3 at q = (1/11, 0, 0), ×4, 16 cm⁻¹, 3.2 km/s, 21 ps, 4.9%; branch 3 at q = (0, 0, 1/5), ×2, 18 cm⁻¹, 3.4 km/s, 27 ps, 3.9%; branch 1 at q = (1/11, 0, 1/5), ×8, 10 cm⁻¹, 1.3 km/s, 47 ps, 3.1%; branch 1 at q = (1/11, 0, 0), ×4, 9 cm⁻¹, 1.7 km/s, 45 ps, 3.0%; branch 2 at q = (1/11, 0, 0), ×4, 9 cm⁻¹, 1.8 km/s, 36 ps, 2.7%; branch 3 at q = (1/11, 0, 1/5), ×8, 25 cm⁻¹, 3.0 km/s, 6.7 ps, 2.5%; branch 2 at q = (2/11, 1/11, 1/5), ×16, 19 cm⁻¹, 1.6 km/s, 12 ps, 1.8%; branch 1 at q = (1/11, 1/11, 0), ×4, 9 cm⁻¹, 1.2 km/s, 61 ps, 1.7%. The modes nearest Γ also stand for the longer waves that the mesh misses, so their shares, and those of the lowest frequencies, depend on the mesh. The four-phonon rates are sampled at random, so the lifetime and share of a mode that is scattered mostly that way can be far off.", "It would be 49% higher without four-phonon scattering, the same with one isotope of each element, and the same by relaxation times, which treat every collision as resisting the flow. Tunnelling between modes gives 24% of it, or 0.14 W/(m K), which is left out of the shares of the heat above. Our own correction for the longest sound waves, which phono3py's mesh samples poorly, gives 9% of the conductivity. In grains of 100 nm, whose walls scatter every phonon, it is 0.52 W/(m K), or 87% as much. That includes 0.15 W/(m K) of tunnelling, which was calculated again with the walls' scattering added to the modes' widths. Of the heat in those grains, tunnelling aside, half is carried below 35 cm⁻¹ and nine tenths below 90, and the lowest three branches carry 52%. With tunnelling, the conductivity within such a grain is 0.59 W/(m K) along a, 0.59 along b and 0.39 along c. Tunnelling isn't calculated again for the mean values without four-phonon scattering and with one isotope of each element, but is held at 0.14 W/(m K).", "By the fitted force constants, the lowest optical mode at Γ is 34 cm⁻¹, moving the atoms mostly perpendicular to c, with 48% of its kinetic energy on Te, 32% on Ag and 17% on Zn; and the lowest mode of the waves that double the cell, at q = (1/2, 1/2, 0), is 22 cm⁻¹, moving the atoms mostly perpendicular to c, with 57% of its kinetic energy on Ag and 43% on Te. Under 40 cm⁻¹ the fit can be off by tens of cm⁻¹, and can hide a weak instability. A mode can be low because its atoms are heavy, so these shares needn't show which atom is held most loosely.", "At 600 K its phonons are strongly damped. Heat then also shifts their frequencies, which is left out, and can change the value by a third or more.", "A separate calculation of its harmonic spectrum, by frozen waves, found no imaginary mode at its own wavevectors."]}, "run_times": {"this_property": ["Drawing of randomly displaced supercells: 1 s on 4 vCPUs (AMD EPYC).", "r²SCAN+rVV10 single point, 144 runs: from 14 s (32 atoms, 16 k-points) to 80 s (40 atoms, 60 k-points) on 16 vCPUs (AMD EPYC), summing to 72 min.", "r²SCAN DFPT permittivity and Born charges with their ground state (8 atoms, 144 k-points, further k-points of its own for the field's response): 52 s on 16 vCPUs (AMD EPYC).", "phono3py and FourPhonon, phonon Boltzmann transport with three-phonon scattering and randomly sampled four-phonon processes, after a fit of force constants to given forces (8 atoms, 1,210 three-phonon q-points): 2.6 min on 16 vCPUs (Intel Xeon).", "Together these used 20 vCPU-hours."]}}